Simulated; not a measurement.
{"formula": "Y2ScIn2", "space_group": "P4/mbm", "property": "electric field gradients and quadrupole couplings", "method": {"name": "r²SCAN", "program": "dft", "known_error": "In our tests on 74 crystals, 83 quadrupole couplings of various elements lay typically 10% from the measured ones, and within 25% four times in five, though small ones can be far off."}, "notes": ["The gradients are for atoms at rest. Vzz is the tensor's principal value of largest size. A coupling is the size of eQVzz/h, for the isotope's tabulated quadrupole moment Q (Stone, IAEA, INDC(NDS)-0833, 2021).", "Spin–orbit coupling is left out, which can move the gradients at and beside In. In our tests it moved some heavy elements' by next to nothing, and Bi's in Bi₂Se₃ by over half."], "caution": "Some of these results are doubtful; see the notes after them.", "structure": {"cell": {"a": 7.876, "c": 4.419}, "sites": [["Y", "4g", 0.1737, 0.6737, 0], ["Sc", "2b", 0, 0, 0.5], ["In", "4h", 0.3707, 0.8707, 0.5]], "relaxed_in": "r²SCAN", "starting_structure": "a calculated one from the Alexandria database"}, "values": {"sites": {"Y": {"Vzz_1e21_V_per_m2": 2.52, "asymmetry": 0.85}, "Sc": {"Vzz_1e21_V_per_m2": 3.03, "asymmetry": 0.0, "isotope": "45Sc", "quadrupole_coupling_size_MHz": 16.1, "highest_NQR_line_MHz": 3.46}, "In": {"Vzz_1e21_V_per_m2": -6.62, "asymmetry": 0.54, "Vzz_axis": "at right angles to c", "isotope": "115In", "quadrupole_coupling_size_MHz": 123, "highest_NQR_line_MHz": 20.1}}}, "ground_state": {"method": "r²SCAN", "program": "dft", "energy_above_hull_meV_per_atom": 40, "magnetic_order": "none"}, "notes_on_the_results": {"notes": ["By Löwdin's projections, In's p orbital along the axis of Vzz holds 1.02 electrons, and the two across it 0.87 each on average. These counts move charge from anions to cations, so they compare only between sites with like neighbours, and to about 0.03 electron. In our tests an imbalance of under 0.2 electron followed the gradient poorly.", "At Y and Sc, a coarser mesh of k-points may change the gradient by up to a quarter, or by 0.04 × 10²¹ V/m² where it is small.", "Where the asymmetry is near 1, Vzz's sign and axis say little."]}, "run_times": {"this_property": ["r²SCAN single point with electric field gradients (10 atoms, 1,440 k-points): 15 s on 16 vCPUs (AMD EPYC).", "r²SCAN single point with electric field gradients (10 atoms, 640 k-points): 28 s on 4 vCPUs (AMD EPYC).", "r²SCAN single point (10 atoms, 350 k-points): 25 s on 4 vCPUs (AMD EPYC).", "Together these used 7.5 vCPU-minutes."]}}